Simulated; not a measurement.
{"formula": "Ca5P8", "space_group": "C2/m", "property": "point defect", "of": {"defect": "P vacancy", "site": ["P", "4i", 0.4475, 0, 0.3366]}, "method": {"name": "HSE06 supercell at one k-point, with the atoms held where r²SCAN left them after a search in PBEsol, and corrected for its size", "program": "VASP 6.6.1, with our DFT code for the band gap and the permittivities, and pydefect 0.10.1 for the correction", "known_error": "This sort of defect wasn't checked systematically, but donors' levels deeper than 0.1 eV were 0.3 eV from measured ones on average, and anion vacancies' 0.5 eV."}, "notes": ["A shallow level's depth isn't the hybrid's own, since the model takes its mass and permittivity from the study in r²SCAN.", "The remaining notes are on the crystal's structure and ground state.", "The gap in r²SCAN is typically 20 to 30% too narrow, by our tests."], "caution": "Some of these results are doubtful; see the notes after them.", "structure": {"cell": {"a": 6.911, "b": 11.901, "c": 7.487, "beta": 108.2}, "sites": [["Ca", "2a", 0, 0, 0], ["Ca", "4g", 0, 0.325, 0], ["Ca", "4h", 0, 0.1654, 0.5], ["P", "4i", 0.2784, 0, 0.7422], ["P", "4i", 0.4475, 0, 0.3366], ["P", "8j", 0.2315, 0.3476, 0.7401]], "relaxed_in": "r²SCAN", "starting_structure": "a calculated one from the Materials Project"}, "values": {"host_band_gap_eV": 1.88, "stable_charges": [1, 0], "transition_levels": [{"charges": "+1/0", "above_valence_band_eV": 1.85, "below_conduction_band_eV": 0.03, "kind": "shallow donor"}]}, "ground_state": {"method": "r²SCAN", "program": "our DFT code", "energy_above_hull_meV_per_atom": 0, "magnetic_order": "none"}, "notes_on_the_results": {"notes": ["Charges from +3 to −1 were calculated, in a supercell of 52 atoms whose images lie 10.9 Å apart. There, at one mean-value k-point, away from Γ, VASP relaxed 18 defect structures with PBEsol, and then, with r²SCAN, the best at each charge that the defect held. A relaxation stops, often at its first step in the second functional, once it is predicted to gain under 4 meV more in the first or 8 meV in the second, and that gain is counted. One that runs out of steps may have up to 50 meV left. The size correction (after Kumagai and Oba) uses a static permittivity of 13.9 to 18.7 by axis. Of three sites it is on the one that is lowest at a charge of +1, by 0.01 and 0.31 eV in PBEsol. Its other charges were started only there, and on another site its levels may differ.", "VASP then ran HSE06 on four of the defect's structures and on the perfect cell, with the atoms held. Those are the states that were stable in r²SCAN or might become so, and the hybrid hasn't tested any other charge. The valence-band top is the perfect cell's highest level, moved by r²SCAN's step from its k-point to the true top, and the gap of 1.9 eV is HSE06's by our DFT code.", "As the Fermi level rises through the gap, the defect's charge goes from +1 to 0. (+1/0) is shallow: no deeper state of its electron was found, and a hydrogen-like model with a calculated band mass of 0.5 free-electron masses binds it by roughly 0.028 eV. No negative state was found to be stable in the gap (though the crossing (+1/−1) lies only 0.14 eV inside the conduction band).", "Counting from the valence-band top, the study from r²SCAN's energies, in the same gap, has (+1/0) shallow, about 0.028 eV from the conduction-band bottom by a hydrogen-like model.", "At a charge of +1, one P atom nearby moves 2.0 Å, into the empty site (so that the vacancy is then on that atom's site), and then has 3 P at 2.18 to 2.31 Å.", "In HSE06 some of the charge is in a band at a charge of 0, so that state is left out.", "These further numbers aren't settled. A state at a charge of 0 isn't counted, since some of the charge is in a band. If it is counted, then by HSE06's own states, at +2, +1, 0 and −1, (+1/0) lies 0.22 eV inside the conduction band. The energy of so spread an electron depends on the cell. At its one k-point, the perfect crystal's lowest empty level lies 0.44 eV above the conduction-band bottom, and the electron gains up to 0.11 eV by exchange with itself.", "At a charge of +1 the vacancy has moved from the site that is named to a neighbouring one, which may be of another kind. Only the nearest neighbours are listed, so longer bonds may be left out."]}, "run_times": {"this_property": ["Our DFT code, r²SCAN single point (13 atoms, 32 k-points): 10 s on 4 vCPUs (AMD EPYC).", "Our DFT code, HSE06 single point with band energies (13 atoms, 63 k-points, bands at 5 k-points): 3.4 min on 16 vCPUs (AMD EPYC).", "Our DFT code, r²SCAN single point with band energies (13 atoms, 63 k-points, bands at 4 k-points): 10 s on 4 vCPUs (AMD EPYC).", "Our DFT code, r²SCAN DFPT Γ-point phonons, permittivity and Born charges with their ground state (13 atoms, 84 k-points, further k-points of its own for the field's response): 61 s on 16 vCPUs (AMD EPYC).", "pydefect, finite-size charge corrections, 22 runs: 1 to 3 s each on 4 vCPUs (AMD EPYC), summing to 53 s.", "Its runs, timed or not, include those on the perfect crystal, and the semilocal search for the defect's structures."]}}